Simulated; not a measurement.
{"material": "amorphous Ta₅₇Hf₂₉Al₁₄ oxide", "family": "optical oxide films and glasses", "design": {"base": "Ta", "second": "Al", "second_percent": 14, "third": "Hf", "third_percent": 29, "fourth": null, "fourth_percent": 0}, "nominal_atomic_percent": {"Al": 4.35, "Hf": 9.02, "O": 68.9, "Ta": 17.73}, "method": "One cell of this glass, which learned potentials quenched from the melt and DFT then relaxed. One cell's values scatter about the glass's. Springs kept the hot anions from pairing. So fast a quench leaves more disorder than a real glass has, and the composition may really crystallise or unmix. VASP then calculated the cells in r²SCAN+rVV10 at one k-point, without spin. A cell counts as relaxed if no force is over 0.15 eV/Å. A learned potential proposes how the ions follow a strain or a field, and directions in which it slides are pinned. That can leave one cell's modulus a fifth too high. The moduli are Voigt's averages, an upper bound. Neighbours are counted within 1.32 times the cation's usual distance to its three nearest anions, and their means are over the cations. The mean bond length averages each kind of bond's median. The formation energy is from the elements' crystals and molecules, whose runs had their own cutoff and k-meshes, with no correction. The electrons' responses are plain r²SCAN's. The spectrum is of independent electrons on a finer mesh, with the empty bands raised by HSE06's shift. Tauc's line is fitted where α is 30,000 to 200,000 per cm, and no gap is given where it ends well below the cells' lowest transitions. The index is at 633 nm, from ε∞ in a finite field, with that spectrum's dispersion.", "check_against_measurements": {"summary": "Against measurements on dense films and bulk glasses of oxides and oxynitrides, this method's mean error, and its root-mean-square error in a change, were: density 1% low and 5% (45 cases); Young's modulus 18% low and 21% (29 cases); index 1% high and 3% (34 cases); dielectric constant κ 3% low and 37% (76 cases); Tauc gap 13% low and 23% (31 cases, and 1 with no value). Over amorphous materials of all sorts, they were 1% high and 2% for 50 bond lengths, and 1% high and 13% for 53 coordination numbers. No formation energy or thermal conductivity was compared.", "properties": {"density": {"bar": "met", "least_change_taken_as_resolved": "12%"}, "Young's modulus": {"bar": "missed, with an error in a change of 21% (23% among films), against a bar of 11% and 64% for predicting no change", "least_change_taken_as_resolved": "26%"}, "refractive index": {"bar": "missed, with an error in a change of 4.1% among films, against a bar of 3.5% and 19% for predicting no change", "least_change_taken_as_resolved": "7%"}, "dielectric constant κ": {"bar": "missed, with an error in a change of 37% (45% among films), against a bar of 15% and 90% for predicting no change", "least_change_taken_as_resolved": "57%"}, "Tauc gap": {"bar": "missed, with an error in a change of 23%, against a bar of 9% and 39% for predicting no change", "least_change_taken_as_resolved": "26%"}, "mean bond length": {"bar": "missed, with an error in a change of 2.7% among films, against a bar of 2% and 22% for predicting no change", "least_change_taken_as_resolved": "4%"}, "mean coordination number": {"bar": "missed, with an error in a change of 13% (15% among films), against a bar of 10% and 69% for predicting no change", "least_change_taken_as_resolved": "17%"}}}, "atoms_in_the_cell": {"Al": 5, "Hf": 9, "O": 68, "Ta": 17}, "density_g_per_cm3": 7.693, "youngs_modulus_gpa": 121.012, "mean_coordination": 5.71, "mean_bond_length_angstrom": 1.992, "formation_energy_ev_per_atom": -3.229, "static_dielectric_constant": 16.883, "refractive_index": 2.045, "tauc_gap_ev": 4.781, "bulk_modulus_gpa": 85.209, "shear_modulus_gpa": 47.895, "electronic_dielectric_constant": 4.036, "hse06_gap_between_levels_at_gamma_ev": 4.911, "failures": [], "structure_from_the_learned_potential": {"cubic_cell_side_angstrom": 11.085, "positions_angstrom": {"Al": [[1.105, 2.299, 8.695], [1.865, 5.271, 9.077], [9.982, 10.354, 6.517], [3.943, 0.291, 5.139], [8.442, 7.799, 6.781]], "Hf": [[2.56, 8.504, 10.658], [2.999, 6.25, 6.311], [8.656, 7.856, 10.428], [3.126, 1.971, 2.694], [9.672, 0.603, 3.254], [3.287, 2.889, 6.561], [6.567, 4.789, 10.253], [7.174, 10.633, 8.494], [1.061, 3.523, 0.773]], "O": [[5.266, 5.905, 0.305], [10.89, 7.738, 3.124], [1.249, 2.115, 2.086], [8.148, 5.982, 6.347], [3.091, 4.517, 5.069], [10.194, 3.699, 0.048], [3.065, 1.895, 4.784], [2.867, 1.695, 8.357], [4.151, 7.839, 6.979], [8.512, 9.696, 7.201], [1.212, 2.637, 6.831], [6.406, 1.42, 1.281], [0.707, 8.339, 9.862], [7.681, 8.29, 1.074], [5.309, 10.17, 5.114], [2.385, 9.887, 0.997], [7.232, 1.025, 7.235], [3.853, 8.177, 4.108], [3.007, 7.591, 1.493], [7.06, 8.667, 9.396], [5.358, 0.489, 9.531], [5.183, 3.299, 10.19], [8.629, 2.295, 2.885], [0.229, 9.158, 6.969], [10.39, 4.464, 5.498], [5.147, 9.484, 2.018], [9.687, 7.817, 5.507], [5.263, 3.64, 6.119], [10.156, 0.426, 1.341], [4.352, 8.109, 9.912], [10.122, 0.898, 7.024], [3.584, 0.054, 3.314], [8.019, 10.532, 2.997], [10.655, 1.846, 4.534], [0.639, 5.066, 1.993], [8.227, 0.657, 9.905], [3.61, 1.381, 0.779], [6.67, 7.974, 6.752], [2.945, 10.595, 6.424], [1.584, 9.43, 3.74], [4.381, 5.764, 2.856], [5.343, 9.893, 7.881], [10.288, 10.288, 4.753], [5.007, 6.223, 5.403], [6.857, 4.27, 4.095], [2.736, 10.039, 9.258], [9.732, 9.579, 10.297], [8.356, 3.076, 5.959], [8.357, 5.873, 10.155], [5.89, 6.04, 8.766], [2.904, 4.678, 7.667], [6.519, 1.53, 4.317], [0.291, 1.086, 9.745], [4.734, 1.288, 6.576], [10.076, 7.001, 0.566], [0.002, 5.7, 8.944], [1.947, 6.878, 8.012], [2.977, 4.014, 1.289], [10.428, 3.178, 8.285], [4.859, 3.098, 2.99], [1.561, 3.621, 9.833], [6.724, 7.991, 3.972], [1.418, 7.125, 5.443], [8.97, 5.599, 3.269], [7.918, 3.616, 9.246], [9.39, 7.56, 8.349], [2.464, 6.129, 10.555], [7.076, 4.045, 1.143]], "Ta": [[9.612, 4.355, 9.516], [5.489, 7.827, 8.477], [0.261, 8.481, 4.84], [8.622, 4.854, 5.049], [5.172, 1.637, 10.965], [3.712, 11.005, 8.067], [3.639, 5.802, 1.06], [5.322, 8.346, 5.314], [0.234, 7.674, 8.269], [10.476, 2.568, 6.215], [3.136, 9.336, 2.655], [6.892, 2.849, 2.518], [9.916, 0.281, 10.588], [4.87, 4.716, 4.297], [6.546, 2.192, 5.986], [10.353, 6.268, 2.197], [6.883, 9.145, 2.504]]}}, "structure_relaxed_by_dft": {"cubic_cell_side_angstrom": 10.843, "positions_angstrom": {"Al": [[0.913, 1.993, 8.404], [1.842, 5.055, 8.916], [10.038, 10.337, 6.526], [3.806, 0.27, 5.003], [8.275, 7.887, 6.407]], "Hf": [[2.323, 8.087, 10.242], [3.005, 6.18, 6.289], [8.83, 7.952, 10.114], [2.96, 1.954, 2.684], [9.947, 0.504, 3.177], [3.279, 2.87, 6.549], [6.355, 4.679, 9.955], [7.106, 10.42, 8.538], [0.788, 2.895, 0.571]], "O": [[4.956, 5.474, 0.309], [0.486, 6.694, 3.337], [0.941, 1.682, 2.2], [7.939, 6.062, 5.979], [3.063, 4.462, 5.05], [9.565, 2.799, 10.813], [2.976, 1.882, 4.784], [2.679, 1.547, 8.117], [4.07, 7.781, 6.808], [8.436, 9.685, 6.891], [1.227, 3.04, 6.736], [6.313, 0.729, 1.745], [0.23, 8.04, 9.593], [7.551, 8.797, 0.768], [5.224, 10.058, 4.815], [2.283, 9.602, 0.726], [7.357, 1.197, 7.434], [3.486, 8.044, 4.109], [2.768, 7.309, 1.442], [7.035, 8.384, 9.117], [5.071, 0.357, 9.477], [5.257, 3.067, 9.557], [8.664, 2.149, 2.691], [0.303, 8.95, 6.76], [10.252, 4.516, 5.273], [4.86, 9.264, 1.906], [9.421, 7.797, 4.973], [5.262, 3.624, 6.086], [9.803, 0.051, 1.163], [4.25, 7.87, 9.699], [10.668, 0.941, 7.229], [3.267, 0.034, 3.246], [8.227, 10.295, 3.175], [10.257, 1.806, 4.686], [10.766, 4.768, 0.809], [7.479, 0.959, 10.148], [3.877, 1.621, 0.872], [6.517, 7.973, 6.426], [2.881, 10.281, 6.244], [1.151, 9.163, 3.2], [4.248, 5.625, 2.836], [5.342, 9.725, 7.73], [10.423, 10.163, 4.792], [4.995, 6.156, 5.266], [6.802, 4.124, 3.875], [2.449, 9.625, 8.89], [9.104, 9.969, 9.431], [8.2, 3.221, 5.939], [8.404, 5.859, 10.299], [5.825, 5.88, 8.473], [3.068, 4.658, 7.65], [6.641, 1.442, 4.429], [0.44, 1.184, 9.982], [4.724, 1.241, 6.537], [9.858, 7.655, 1.035], [0.024, 5.423, 8.589], [2.095, 6.826, 8.214], [2.422, 3.814, 1.566], [10.045, 2.999, 8.208], [4.76, 2.913, 3.107], [1.421, 3.428, 9.566], [6.55, 8.037, 3.54], [1.135, 6.848, 5.896], [8.742, 5.578, 2.98], [7.839, 3.857, 8.849], [9.166, 7.348, 7.945], [2.23, 5.855, 10.442], [6.602, 3.223, 0.914]], "Ta": [[9.472, 4.292, 9.538], [5.411, 7.698, 8.254], [0.345, 8.264, 4.693], [8.452, 4.873, 4.782], [5.491, 1.624, 10.767], [3.594, 10.655, 7.93], [3.351, 5.501, 1.159], [5.264, 8.208, 4.934], [0.248, 7.344, 7.824], [10.258, 2.804, 6.209], [2.992, 9.107, 2.399], [6.845, 2.385, 2.639], [9.443, 0.735, 10.406], [4.835, 4.574, 4.245], [6.493, 2.133, 6.108], [10.209, 6.153, 1.995], [6.763, 9.505, 2.257]]}}, "run_times": ["melt and quench on the learned potential PET-MAD-S 1.6 (with VASP's single points, to correct its pressure), 6 runs (99 to 100 atoms): 5,559 to 10,514 s each on 4 vCPUs (AMD EPYC).", "r²SCAN+rVV10 relaxation in VASP, 6 runs (99 to 100 atoms): 1,130 to 2,245 s each on 16 vCPUs (AMD EPYC, Intel Xeon).", "r²SCAN response to a field in VASP, 4 runs (99 to 100 atoms): 1,263 to 3,988 s each on 16 vCPUs (AMD EPYC, Intel Xeon).", "r²SCAN+rVV10 force constants in VASP, 4 runs (99 to 100 atoms): 452 to 1,654 s each on 16 vCPUs (AMD EPYC, Intel Xeon).", "r²SCAN+rVV10 elastic constants in VASP, 5 runs (99 to 100 atoms): 770 to 1,609 s each on 16 vCPUs (AMD EPYC, Intel Xeon).", "HSE06 levels in VASP, 4 runs (99 to 100 atoms): 280 to 321 s each on 16 vCPUs (AMD EPYC).", "r²SCAN optical spectrum in VASP, 4 runs (99 to 100 atoms): 437 to 731 s each on 16 vCPUs (AMD EPYC, Intel Xeon).", "r²SCAN+rVV10 elastic constants in VASP, with no result: 1,531 s on 16 vCPUs (AMD EPYC)."]}